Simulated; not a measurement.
{"formula": "LaYPd4Ge2", "space_group": "P-6m2", "property": "orbital make-up of the electronic states", "method": {"name": "r²SCAN, with Löwdin's projections of the states", "program": "our DFT code", "known_error": "In our tests on 61 crystals, our DFT code and VASP agreed within 0.05 eV on a centre and 1 point on a share nine times in ten, but another choice of orbitals often changes a share by 10 to 60% of itself, and typically moves a centre by 0.1 eV, or by 0.3 for an early metal's d and 0.7 for a metal's p."}, "notes": ["Our DFT code projects the states on free atoms' orbitals, made orthogonal by Löwdin's method, and our own script averages over energy, so counts and shares are approximate.", "A shell's centre is the mean energy of the middle 80% of its filled states, over all its element's atoms, and its marks are the means around their 10% and 90% points. Its count includes its share of the bonds, so a formally empty shell has one too.", "Energies are from the Fermi level, and states are counted down to −12 eV, or −17 for La 5d, Y 4d, Ge 4s and Ge 4p. A shell may have gaps between its marks, so its centre is a mean and needn't be a level. Weight in a distant band can pull a mark far out, and the centre too.", "Densities of states are of both spins, and are converged to about 5%, except beside narrow peaks and in dips. Those at the Fermi level are averaged over about 0.1 eV, so beside a steep edge they take in its tail.", "The rest of the states lies in shells that aren't named, such as most elements' outer s, or in no orbital, as between the atoms. Most metals' empty p shells aren't projected on, so their neighbours' counts and shares take in part of that weight.", "The d shells of La and Y are wide enough to take in part of the neighbours' states, so their weight in the filled states and at the Fermi level can be too high.", "The f shell of La is empty in the free atom, so its count is mixed in from other states, and its weight in the filled states and at the Fermi level depends much on the projection."], "values": {"filled_shells": {"La 5d": {"electrons_per_atom": 1.9, "centre_eV": -2.59, "lower_mark_eV": -6.4, "upper_mark_eV": -0.3}, "La 4f": {"electrons_per_atom": 0.2, "centre_eV": -2.21, "lower_mark_eV": -4.6, "upper_mark_eV": -0.2}, "Y 4d": {"electrons_per_atom": 1.9, "centre_eV": -2.81, "lower_mark_eV": -6.7, "upper_mark_eV": -0.4}, "Pd 4d": {"electrons_per_atom": 9.3, "centre_eV": -3.5, "lower_mark_eV": -5.0, "upper_mark_eV": -2.2}, "Ge 4s": {"electrons_per_atom": 1.4, "centre_eV": -9.06, "lower_mark_eV": -9.9, "upper_mark_eV": -3.4}, "Ge 4p": {"electrons_per_atom": 3.0, "centre_eV": -3.14, "lower_mark_eV": -5.5, "upper_mark_eV": -0.4}}, "states_at_the_fermi_level_per_eV_per_atom": 0.58, "mean_states_per_eV_per_atom_in_ranges_from_the_fermi_level": {"−1.5 to 0 eV": 0.5, "−0.3 to 0 eV": 0.58, "0 to 0.3 eV": 0.59, "0 to 1.5 eV": 0.48}, "shares_at_the_fermi_level_percent": {"Ge 4p": 33, "Pd 4d": 23, "La 5d": 16, "Y 4d": 10, "La 4f": 2, "Ge 4s": 1, "the rest": 14}, "states_at_the_fermi_level_per_eV_per_atom_of_its_element": {"La 5d": 0.76, "La 4f": 0.091, "Y 4d": 0.47, "Pd 4d": 0.26, "Ge 4s": 0.03, "Ge 4p": 0.78}}, "structure": {"cell": {"a": 4.389, "c": 9.373}, "sites": [["La", "1a", 0, 0, 0], ["Y", "1d", "1/3", "2/3", 0.5], ["Pd", "2g", 0, 0, 0.3325], ["Pd", "2h", "1/3", "2/3", 0.1886], ["Ge", "2i", "2/3", "1/3", 0.263]], "relaxed_in": "r²SCAN", "starting_structure": "a calculated one from the Open Quantum Materials Database"}, "ground_state": {"method": "r²SCAN", "program": "our DFT code", "energy_above_hull_meV_per_atom": 98, "magnetic_order": "none"}, "notes_on_the_results": {"notes": ["Within 1.5 eV of the Fermi level the density of states, per eV and atom and averaged over about 0.1 eV, is highest (0.71) at +0.65 eV. Within 1.5 eV of the Fermi level it is lowest (0.21) at +1.45 eV."]}, "run_times": {"this_property": ["Our DFT code, r²SCAN single point with density of states (8 atoms, 324 k-points, 2,023-point k-mesh for the density of states): 2.3 min on 4 vCPUs (Intel Xeon)."]}}